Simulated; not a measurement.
{"formula": "Cs2ZrIBr5", "space_group": "I4mm", "property": "electric field gradients and quadrupole couplings", "method": {"name": "r²SCAN+rVV10", "program": "dft", "known_error": "In our tests on 74 crystals, 83 quadrupole couplings of various elements lay typically 10% from the measured ones, and within 25% four times in five, though small ones can be far off."}, "notes": ["The gradients are for atoms at rest. Vzz is the tensor's principal value of largest size. A coupling is the size of eQVzz/h, for the isotope's tabulated quadrupole moment Q (Stone, IAEA, INDC(NDS)-0833, 2021). A site's number counts its element's sites in the structure's order.", "Spin–orbit coupling is left out, which can move the gradients at and beside I. In our tests it moved some heavy elements' by next to nothing, and Bi's in Bi₂Se₃ by over half.", "The remaining notes are on the crystal's structure and ground state.", "The gap of a halide in r²SCAN+rVV10 is typically 25 to 35% too narrow, by our tests.", "With spin–orbit coupling a gap in r²SCAN+rVV10 is usually too narrow, so it needn't be nearer the real one than the gap without."], "structure": {"cell": {"a": 7.752, "c": 10.943}, "sites": [["Cs", "4b", 0, 0.5, 0], ["Zr", "2a", 0, 0, 0.2469], ["I", "2a", 0, 0, 0.51], ["Br", "2a", 0, 0, 0.0067], ["Br", "8c", 0.2399, 0.2399, 0.2515]], "relaxed_in": "r²SCAN+rVV10", "starting_structure": "a calculated one from the Alexandria database"}, "values": {"sites": {"Cs": {"Vzz_1e21_V_per_m2": -1.64, "asymmetry": 0.09, "isotope": "133Cs", "quadrupole_coupling_size_MHz": 0.136, "highest_NQR_line_MHz": 0.029}, "Zr": {"Vzz_1e21_V_per_m2": 1.78, "asymmetry": 0.0, "isotope": "91Zr", "quadrupole_coupling_size_MHz": 7.56, "highest_NQR_line_MHz": 2.27}, "I": {"Vzz_1e21_V_per_m2": 19.9, "asymmetry": 0.0, "isotope": "127I", "quadrupole_coupling_size_MHz": 332, "highest_NQR_line_MHz": 99.5}, "Br1": {"Vzz_1e21_V_per_m2": 11.2, "asymmetry": 0.0, "Vzz_axis": "along c (towards a neighbouring Zr)", "isotope": "79Br", "quadrupole_coupling_size_MHz": 83.4, "highest_NQR_line_MHz": 41.7}, "Br2": {"Vzz_1e21_V_per_m2": 11.0, "asymmetry": 0.03, "Vzz_axis": "at right angles to c (towards a neighbouring Zr)", "isotope": "79Br", "quadrupole_coupling_size_MHz": 82.4, "highest_NQR_line_MHz": 41.2}}}, "ground_state": {"method": "r²SCAN+rVV10", "program": "dft", "energy_above_hull_meV_per_atom": 7, "magnetic_order": "none"}, "notes_on_the_results": {"notes": ["By Löwdin's projections, Br1's p orbital along the axis of Vzz holds 1.72 electrons, and the two across it 1.82 each on average; Br2's p orbital along the axis of Vzz holds 1.72 electrons, and the two across it 1.82 each on average. These counts move charge from anions to cations, so they compare only between sites with like neighbours, and to about 0.03 electron. In our tests an imbalance of under 0.2 electron followed the gradient poorly."]}, "run_times": {"this_property": ["r²SCAN+rVV10 single point with electric field gradients (9 atoms, 5×5×5 k-mesh): 25 s on 4 vCPUs (Intel Xeon).", "r²SCAN+rVV10 single point (9 atoms, 5×5×5 k-mesh): 35 s on 4 vCPUs (Intel Xeon).", "Together these used 4.0 vCPU-minutes."]}}